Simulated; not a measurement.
{"formula": "SrIr4Ga2Ge4", "space_group": "I-42m", "property": "spin–orbit splittings at the band edges", "method": {"name": "r²SCAN with spin–orbit coupling", "program": "dft", "known_error": "In our tests on 11 semiconductors with no atom heavier than tellurium, r²SCAN's split-off energies were typically 5% under the measured ones (in Carrier and Wei, arXiv:cond-mat/0403409), while its gaps are usually too narrow, and its spin splittings have had only one test against measurement (Sakano et al., arXiv:1205.3005)."}, "notes": ["The bands, and so the gap, were made self-consistent with spin–orbit coupling, with no atom moved.", "The remaining notes are on the crystal's structure and ground state.", "In an intermetallic compound, boride, carbide or silicide of a transition metal, the gap in r²SCAN can be too wide as well as too narrow.", "With spin–orbit coupling a gap in r²SCAN is usually too narrow, so it needn't be nearer the real one than the gap without."], "structure": {"cell": {"a": 6.685, "c": 8.933}, "sites": [["Sr", "2a", 0, 0, 0], ["Ir", "8i", 0.1668, 0.1668, 0.4066], ["Ga", "4c", 0, 0.5, 0], ["Ge", "8i", 0.1823, 0.1823, 0.6947]], "relaxed_in": "r²SCAN", "starting_structure": "a calculated one, made by putting other elements into a structure from the Materials Project or the Crystallography Open Database and relaxing it with the learned potential PET-OMat"}, "values": {"r²SCAN_gap_without_the_coupling_eV": 0.14, "r²SCAN_gap_with_the_coupling_eV": 0.0}, "ground_state": {"method": "r²SCAN", "program": "dft", "energy_above_hull_meV_per_atom": 0, "magnetic_order": "none"}, "notes_on_the_results": {"notes": ["With the coupling any gap is under 0.05 eV in this functional, so there are no band edges to tell of.", "HSE06 with the coupling keeps a gap, of 0.20 eV."]}, "run_times": {"this_property": ["r²SCAN+SOC single point with band energies (11 atoms, 75 k-points, with a search for the band edges over many further k-points): 35 s on 16 vCPUs (AMD EPYC)."]}}